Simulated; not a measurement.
{"formula": "NdCoSb3", "space_group": "Pbcm", "property": "orbital make-up of the electronic states", "method": {"name": "r²SCAN, with Löwdin's projections of the states", "program": "our DFT code", "known_error": "In our tests on 61 crystals, our DFT code and VASP agreed within 0.05 eV on a centre and 1 point on a share nine times in ten, but another choice of orbitals often changes a share by 10 to 60% of itself, and typically moves a centre by 0.1 eV, or by 0.3 for an early metal's d and 0.7 for a metal's p."}, "notes": ["Our DFT code projects the states on free atoms' orbitals, made orthogonal by Löwdin's method, and our own script averages over energy, so counts and shares are approximate.", "A shell's centre is the mean energy of the middle 80% of its filled states, over all its element's atoms, and its marks are the means around their 10% and 90% points. Its count includes its share of the bonds, so a formally empty shell has one too.", "Energies are from the Fermi level, and states are counted down to −12 eV, or −17 for Nd 5d, Sb 5s and Sb 5p. A shell may have gaps between its marks, so its centre is a mean and needn't be a level. Weight in a distant band can pull a mark far out, and the centre too.", "Densities of states are of both spins, and are converged to about 5%, except beside narrow peaks and in dips. Those at the Fermi level are averaged over about 0.1 eV, so beside a steep edge they take in its tail.", "The rest of the states lies in shells that aren't named, such as most elements' outer s, or in no orbital, as between the atoms. Most metals' empty p shells aren't projected on, so their neighbours' counts and shares take in part of that weight.", "The d shell of Nd is wide enough to take in part of the neighbours' states, so its weight in the filled states and at the Fermi level can be too high.", "These states are calculated without spin–orbit coupling, which would split Sb 5p.", "The remaining notes are on the crystal's structure and ground state.", "Nd is calculated as trivalent, with its 4f electrons held in the core, so their moment and levels are left out. Its PAW file is pslibrary's, regenerated with an added f projector that was set by agreement with VASP.", "r²SCAN puts the magnetic metals Cr, Fe and Co too low in energy beside many of their compounds, so one that has been made can seem unstable, most of all where that element is among its competing phases."], "caution": "The crystal's structure or ground state is in some doubt; see the notes after the results.", "values": {"filled_shells": {"Nd 5d": {"electrons_per_atom": 2.3, "centre_eV": -2.68, "lower_mark_eV": null, "upper_mark_eV": -0.7}, "Co 3d": {"electrons_per_atom": 8.0, "centre_eV": -1.66, "lower_mark_eV": -3.4, "upper_mark_eV": -0.6}, "Sb 5s": {"electrons_per_atom": 1.6, "centre_eV": -9.57, "lower_mark_eV": -11.7, "upper_mark_eV": -5.4}, "Sb 5p": {"electrons_per_atom": 3.4, "centre_eV": -3.19, "lower_mark_eV": -6.6, "upper_mark_eV": -1.1}}, "states_at_the_fermi_level_per_eV_per_atom": 0.43, "mean_states_per_eV_per_atom_in_ranges_from_the_fermi_level": {"−1.5 to 0 eV": 0.86, "−0.3 to 0 eV": 0.48, "0 to 0.3 eV": 0.36, "0 to 1.5 eV": 0.41}, "shares_at_the_fermi_level_percent": {"Co 3d": 41, "Sb 5p": 36, "Nd 5d": 15, "Sb 5s": 5, "the rest": 4}, "states_at_the_fermi_level_per_eV_per_atom_of_its_element": {"Nd 5d": 0.32, "Co 3d": 0.87, "Sb 5s": 0.033, "Sb 5p": 0.26}}, "structure": {"cell": {"a": 12.819, "b": 6.135, "c": 12.098}, "sites": [["Nd", "4c", 0.2006, 0.25, 0], ["Nd", "4d", 0.1967, 0.723, 0.25], ["Co", "8e", 0.4043, 0.54, 0.6353], ["Sb", "4c", 0.473, 0.25, 0], ["Sb", "4c", 0.7173, 0.25, 0], ["Sb", "4d", 0.289, 0.2311, 0.25], ["Sb", "4d", 0.4446, 0.6125, 0.25], ["Sb", "8e", 0.0024, 0.5142, 0.6243]], "relaxed_in": "r²SCAN", "starting_structure": "a calculated one from the Materials Project"}, "ground_state": {"method": "r²SCAN", "program": "our DFT code", "energy_above_hull_meV_per_atom": 64, "magnetic_order_without_4f_moments": "antiferromagnetic", "kind_of_order_is_decided_in_this_method": false}, "notes_on_the_results": {"notes": ["Part of Nd 5d lies far down, among the s bands, which pull its lower mark down to −8.1 eV, so that isn't given as a value.", "Within 1.5 eV of the Fermi level the density of states, per eV and atom and averaged over about 0.1 eV, is highest (1.46) at −1.10 eV. Within 1.5 eV of the Fermi level it is lowest (0.33) at +0.15 eV.", "The remaining notes are on the crystal's structure and ground state.", "The magnetic order is undecided, since the lowest states are too close to rank with confidence. DFT often gives a metal weak moments, outside its 4f shells, that the real one lacks, so this one's may not be real. In the real crystal, ordered 4f spins can induce such weak moments, and set their order."]}, "run_times": {"this_property": ["Our DFT code, r²SCAN single point with density of states (40 atoms, 54 k-points, 330-point k-mesh for the density of states, spin-polarised): 33 min on 16 vCPUs (Intel Xeon)."]}}